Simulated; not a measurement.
{"formula": "Li2MnPuSe4", "space_group": "P2/m", "property": "orbital make-up of the electronic states", "method": {"name": "r²SCAN, with Löwdin's projections of the states", "program": "our DFT code", "known_error": "In our tests on 61 crystals, our DFT code and VASP agreed within 0.05 eV on a centre and 1 point on a share nine times in ten, but another choice of orbitals often changes a share by 10 to 60% of itself, and typically moves a centre by 0.1 eV, or by 0.3 for an early metal's d and 0.7 for a metal's p."}, "notes": ["Our DFT code projects the states on free atoms' orbitals, made orthogonal by Löwdin's method, and our own script averages over energy, so counts and shares are approximate.", "A shell's centre is the mean energy of the middle 80% of its filled states, over all its element's atoms, and its marks are the means around their 10% and 90% points. Its count includes its share of the bonds, so a formally empty shell has one too.", "Energies are from the Fermi level, and states are counted down to −12 eV, or −17 for Pu 6d and Se 4p. A shell may have gaps between its marks, so its centre is a mean and needn't be a level. Weight in a distant band can pull a mark far out, and the centre too.", "In reality the 5f states of Pu are much changed by spin–orbit coupling and by correlation, which are left out, so their figures are only a rough guide.", "Densities of states are of both spins, and are converged to about 5%, except beside narrow peaks and in dips. Those at the Fermi level are averaged over about 0.1 eV, so beside a steep edge they take in its tail.", "The rest of the states lies in shells that aren't named, such as most elements' outer s, or in no orbital, as between the atoms. Most metals' empty p shells aren't projected on, so their neighbours' counts and shares take in part of that weight.", "The d shell of Pu is wide enough to take in part of the neighbours' states, so its weight in the filled states and at the Fermi level can be too high.", "These states are calculated without spin–orbit coupling, which would split Se 4p.", "The remaining notes are on the crystal's structure and ground state.", "A partly filled 5f shell has several states in r²SCAN, and a calculation can end in one that is up to 0.1 eV per atom above the lowest, with another gap and another ranking of the magnetic orders.", "r²SCAN puts the filled 5f levels of plutonium too high and the empty ones too low, which can close a gap, and then makes its magnetic order unreliable.", "Without a U, r²SCAN can turn an insulating sulfide or selenide with moments into a metal, as r²SCAN did GaV₄S₈ in our tests, though most such metals had no gap in HSE06 either.", "r²SCAN can give a metal moments that are too large, or that the real one lacks, and can choose the wrong order."], "caution": "The crystal's structure or ground state is in some doubt; see the notes after the results.", "values": {"filled_shells": {"Mn 3d": {"electrons_per_atom": 5.3, "centre_eV": -3.25, "lower_mark_eV": -4.1, "upper_mark_eV": -1.5}, "Pu 6d": {"electrons_per_atom": 2.4, "centre_eV": null, "lower_mark_eV": null, "upper_mark_eV": -1.8}, "Pu 5f": {"electrons_per_atom": 5.1, "centre_eV": -1.62, "lower_mark_eV": -2.5, "upper_mark_eV": -0.6}, "Se 4p": {"electrons_per_atom": 4.8, "centre_eV": -2.6, "lower_mark_eV": -4.2, "upper_mark_eV": -1.0}}, "states_at_the_fermi_level_per_eV_per_atom": 0.37, "mean_states_per_eV_per_atom_in_ranges_from_the_fermi_level": {"−1.5 to 0 eV": 0.53, "−0.3 to 0 eV": 0.3, "0 to 0.3 eV": 0.57, "0 to 1.5 eV": 0.25}, "shares_at_the_fermi_level_percent": {"Pu 5f": 59, "Se 4p": 32, "Mn 3d": 7, "Pu 6d": 1, "the rest": 2}, "states_at_the_fermi_level_per_eV_per_atom_of_its_element": {"Mn 3d": 0.2, "Pu 6d": 0.032, "Pu 5f": 1.74, "Se 4p": 0.23}}, "structure": {"cell": {"a": 6.757, "b": 4.012, "c": 6.798, "beta": 109.1}, "sites": [["Li", "1a", 0, 0, 0], ["Li", "1e", 0.5, 0.5, 0], ["Mn", "1f", 0, 0.5, 0.5], ["Pu", "1g", 0.5, 0, 0.5], ["Se", "2m", 0.2346, 0, 0.7406], ["Se", "2n", 0.2416, 0.5, 0.2475]], "relaxed_in": "r²SCAN", "starting_structure": "a calculated one from the Alexandria database"}, "ground_state": {"method": "r²SCAN", "program": "our DFT code", "energy_above_hull_meV_per_atom": 21, "magnetic_order": "ferromagnetic"}, "notes_on_the_results": {"notes": ["Part of Pu 6d lies far down, among the s bands, which pull its lower mark down to −12.8 eV, and can pull its centre too, which comes out at −4.88 eV, so neither is given as a value.", "Within 1.5 eV of the Fermi level the density of states, per eV and atom and averaged over about 0.1 eV, is highest (1.18) at the lower end of that range. Unaveraged, it is under 0.002, as in a gap or a very light band, from about +1.08 to +1.48 eV.", "The remaining notes are on the crystal's structure and ground state.", "The ground state's moments on plutonium are the spins alone, without the orbital moments that spin–orbit coupling brings. The real moments on plutonium, and their order, may be quite different, or they may vanish.", "Spin–orbit coupling takes the ground state's density of states at the Fermi level from 0.37 to 0.48 per eV per atom."]}, "run_times": {"this_property": ["Our DFT code, r²SCAN single point with density of states (8 atoms, 324 k-points, 1,760-point k-mesh for the density of states, spin-polarised): 2.0 min on 16 vCPUs (Intel Xeon)."]}}